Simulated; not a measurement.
{"series": "Core levels after adsorption of CH3F on the close-packed faces of bare metals", "what_changes": "the metal", "about": "These values are gathered from the members' own records, and the series may have further members that aren't given here. A pair of members is compared in the methods that have both. The methods disagree on it if two put it in opposite orders, each by more than any stated margin, and it's otherwise too close to tell if one is within that margin. Signs are counted likewise. A percentage is null where the mean size is within the margin. Agreement between methods doesn't show that they're right.", "quantities": [{"quantity": "F 1s binding energy from the Fermi level, in eV", "methods_and_checks": ["Plane-wave PAW DFT in VASP 6.6.1, as the difference of total energies with and without a core hole, corrected on a surface for the hole's periodic images. Each functional takes the same structure, which r²SCAN+rVV10 in our DFT code relaxed, mostly from a learned potential's proposal. Each element's binding energies are tied to one measured line, so the functionals' agreement on their size shows little, and it's their changes between members that test them. The runs have a frozen core, and on our test molecules r²SCAN's 2p shifts of Al, Si, P and S were on average 6 to 7% larger than all-electron PySCF's, by up to 0.6 eV, and some metals' were off by as large a share or more. A small shift whose initial- and final-state parts nearly cancel can be off by a larger one. A member with unlike atoms of an element gives the sort that its note names. Unless the quantity names an element, that atom can be of another element from one member to the next, as the one that binds comes first. Outside metals each face has its own zero, its vacuum level, so a change of binding energy between faces includes that of their potentials, and spectra wouldn't show it as it stands. Members can differ in their site and coverage, and their own records have the known errors."], "members": [{"member": "bare Mo(110)", "note": "1s of F in CH3F, bonded to C, and to Mo of the surface; its sort is unchecked against measurements", "r²SCAN": 686.9, "RPBE": 686.77, "PBEsol": 686.79}, {"member": "bare Ru(0001)", "note": "1s of F in CH3F, bonded to C, and to Ru of the surface; its sort is unchecked against measurements", "r²SCAN": 686.39, "RPBE": 686.29, "PBEsol": 686.25}], "agreement": {"margin": 0.1, "all methods": {"on_each_member's_sign": {"agree": 2, "disagree": 0}, "on_each_pair's_order": {"agree": 1, "disagree": 0}}, "RPBE against r²SCAN": {"on_each_member's_sign": {"agree": 2, "disagree": 0}, "on_each_pair's_order": {"agree": 1, "disagree": 0}, "mean_difference": -0.115, "mean_absolute_difference_as_percent_of_the_mean_size": 0.0, "mean_absolute_difference_in_changes_between_members_as_percent_of_their_mean_size": 5.9}, "PBEsol against r²SCAN": {"on_each_member's_sign": {"agree": 2, "disagree": 0}, "on_each_pair's_order": {"agree": 1, "disagree": 0}, "mean_difference": -0.125, "mean_absolute_difference_as_percent_of_the_mean_size": 0.0, "mean_absolute_difference_in_changes_between_members_as_percent_of_their_mean_size": 5.9}}}, {"quantity": "shift from free CH3F's F bonded to C, in eV", "methods_and_checks": ["Plane-wave PAW DFT in VASP 6.6.1, as the difference of total energies with and without a core hole, corrected on a surface for the hole's periodic images. Each functional takes the same structure, which r²SCAN+rVV10 in our DFT code relaxed, mostly from a learned potential's proposal. Each element's binding energies are tied to one measured line, so the functionals' agreement on their size shows little, and it's their changes between members that test them. The runs have a frozen core, and on our test molecules r²SCAN's 2p shifts of Al, Si, P and S were on average 6 to 7% larger than all-electron PySCF's, by up to 0.6 eV, and some metals' were off by as large a share or more. A small shift whose initial- and final-state parts nearly cancel can be off by a larger one. A member with unlike atoms of an element gives the sort that its note names. Unless the quantity names an element, that atom can be of another element from one member to the next, as the one that binds comes first. Outside metals each face has its own zero, its vacuum level, so a change of binding energy between faces includes that of their potentials, and spectra wouldn't show it as it stands. Members can differ in their site and coverage, and their own records have the known errors."], "members": [{"member": "bare Mo(110)", "note": "1s of F in CH3F, bonded to C, and to Mo of the surface; counted from free CH3F's F bonded to C; its sort is unchecked against measurements", "r²SCAN": -1.32, "RPBE": -1.62, "PBEsol": -1.43}, {"member": "bare Ru(0001)", "note": "1s of F in CH3F, bonded to C, and to Ru of the surface; counted from free CH3F's F bonded to C; its sort is unchecked against measurements", "r²SCAN": -1.41, "RPBE": -1.68, "PBEsol": -1.53}], "agreement": {"margin": 0.1, "all methods": {"on_each_member's_sign": {"agree": 2, "disagree": 0}, "on_each_pair's_order": {"agree": 0, "disagree": 0, "too_close_to_tell": 1}}, "RPBE against r²SCAN": {"on_each_member's_sign": {"agree": 2, "disagree": 0}, "on_each_pair's_order": {"agree": 0, "disagree": 0, "too_close_to_tell": 1}, "mean_difference": -0.285, "mean_absolute_difference_as_percent_of_the_mean_size": 20.9, "mean_absolute_difference_in_changes_between_members_as_percent_of_their_mean_size": null}, "PBEsol against r²SCAN": {"on_each_member's_sign": {"agree": 2, "disagree": 0}, "on_each_pair's_order": {"agree": 0, "disagree": 0, "too_close_to_tell": 1}, "mean_difference": -0.115, "mean_absolute_difference_as_percent_of_the_mean_size": 8.4, "mean_absolute_difference_in_changes_between_members_as_percent_of_their_mean_size": null}}}, {"quantity": "C 1s binding energy from the Fermi level, in eV", "methods_and_checks": ["Plane-wave PAW DFT in VASP 6.6.1, as the difference of total energies with and without a core hole, corrected on a surface for the hole's periodic images. Each functional takes the same structure, which r²SCAN+rVV10 in our DFT code relaxed, mostly from a learned potential's proposal. Each element's binding energies are tied to one measured line, so the functionals' agreement on their size shows little, and it's their changes between members that test them. The runs have a frozen core, and on our test molecules r²SCAN's 2p shifts of Al, Si, P and S were on average 6 to 7% larger than all-electron PySCF's, by up to 0.6 eV, and some metals' were off by as large a share or more. A small shift whose initial- and final-state parts nearly cancel can be off by a larger one. A member with unlike atoms of an element gives the sort that its note names. Unless the quantity names an element, that atom can be of another element from one member to the next, as the one that binds comes first. Outside metals each face has its own zero, its vacuum level, so a change of binding energy between faces includes that of their potentials, and spectra wouldn't show it as it stands. Members can differ in their site and coverage, and their own records have the known errors."], "members": [{"member": "bare Mo(110)", "note": "1s of C in CH3F, bonded to 3 H and F; its sort is unchecked against measurements", "r²SCAN": 287.09, "RPBE": 286.91, "PBEsol": 286.81}, {"member": "bare Ru(0001)", "note": "1s of C in CH3F, bonded to 3 H and F; its sort is unchecked against measurements", "r²SCAN": 286.78, "RPBE": 286.63, "PBEsol": 286.47}], "agreement": {"margin": 0.1, "all methods": {"on_each_member's_sign": {"agree": 2, "disagree": 0}, "on_each_pair's_order": {"agree": 1, "disagree": 0}}, "RPBE against r²SCAN": {"on_each_member's_sign": {"agree": 2, "disagree": 0}, "on_each_pair's_order": {"agree": 1, "disagree": 0}, "mean_difference": -0.165, "mean_absolute_difference_as_percent_of_the_mean_size": 0.1, "mean_absolute_difference_in_changes_between_members_as_percent_of_their_mean_size": 9.7}, "PBEsol against r²SCAN": {"on_each_member's_sign": {"agree": 2, "disagree": 0}, "on_each_pair's_order": {"agree": 1, "disagree": 0}, "mean_difference": -0.295, "mean_absolute_difference_as_percent_of_the_mean_size": 0.1, "mean_absolute_difference_in_changes_between_members_as_percent_of_their_mean_size": 9.7}}}, {"quantity": "shift from free CH3F's C bonded to 3 H and F, in eV", "methods_and_checks": ["Plane-wave PAW DFT in VASP 6.6.1, as the difference of total energies with and without a core hole, corrected on a surface for the hole's periodic images. Each functional takes the same structure, which r²SCAN+rVV10 in our DFT code relaxed, mostly from a learned potential's proposal. Each element's binding energies are tied to one measured line, so the functionals' agreement on their size shows little, and it's their changes between members that test them. The runs have a frozen core, and on our test molecules r²SCAN's 2p shifts of Al, Si, P and S were on average 6 to 7% larger than all-electron PySCF's, by up to 0.6 eV, and some metals' were off by as large a share or more. A small shift whose initial- and final-state parts nearly cancel can be off by a larger one. A member with unlike atoms of an element gives the sort that its note names. Unless the quantity names an element, that atom can be of another element from one member to the next, as the one that binds comes first. Outside metals each face has its own zero, its vacuum level, so a change of binding energy between faces includes that of their potentials, and spectra wouldn't show it as it stands. Members can differ in their site and coverage, and their own records have the known errors."], "members": [{"member": "bare Mo(110)", "note": "1s of C in CH3F, bonded to 3 H and F; counted from free CH3F's C bonded to 3 H and F; its sort is unchecked against measurements", "r²SCAN": -1.87, "RPBE": -2.14, "PBEsol": -1.99}, {"member": "bare Ru(0001)", "note": "1s of C in CH3F, bonded to 3 H and F; counted from free CH3F's C bonded to 3 H and F; its sort is unchecked against measurements", "r²SCAN": -1.77, "RPBE": -2.0, "PBEsol": -1.9}], "agreement": {"margin": 0.1, "all methods": {"on_each_member's_sign": {"agree": 2, "disagree": 0}, "on_each_pair's_order": {"agree": 0, "disagree": 0, "too_close_to_tell": 1}}, "RPBE against r²SCAN": {"on_each_member's_sign": {"agree": 2, "disagree": 0}, "on_each_pair's_order": {"agree": 0, "disagree": 0, "too_close_to_tell": 1}, "mean_difference": -0.25, "mean_absolute_difference_as_percent_of_the_mean_size": 13.7, "mean_absolute_difference_in_changes_between_members_as_percent_of_their_mean_size": 40.0}, "PBEsol against r²SCAN": {"on_each_member's_sign": {"agree": 2, "disagree": 0}, "on_each_pair's_order": {"agree": 0, "disagree": 0, "too_close_to_tell": 1}, "mean_difference": -0.125, "mean_absolute_difference_as_percent_of_the_mean_size": 6.9, "mean_absolute_difference_in_changes_between_members_as_percent_of_their_mean_size": 10.0}}}, {"quantity": "shift from the substrate's own line, of a surface atom that the species has changed, in eV", "methods_and_checks": ["Plane-wave PAW DFT in VASP 6.6.1, as the difference of total energies with and without a core hole, corrected on a surface for the hole's periodic images. Each functional takes the same structure, which r²SCAN+rVV10 in our DFT code relaxed, mostly from a learned potential's proposal. Each element's binding energies are tied to one measured line, so the functionals' agreement on their size shows little, and it's their changes between members that test them. The runs have a frozen core, and on our test molecules r²SCAN's 2p shifts of Al, Si, P and S were on average 6 to 7% larger than all-electron PySCF's, by up to 0.6 eV, and some metals' were off by as large a share or more. A small shift whose initial- and final-state parts nearly cancel can be off by a larger one. A member with unlike atoms of an element gives the sort that its note names. Unless the quantity names an element, that atom can be of another element from one member to the next, as the one that binds comes first. Outside metals each face has its own zero, its vacuum level, so a change of binding energy between faces includes that of their potentials, and spectra wouldn't show it as it stands. Members can differ in their site and coverage, and their own records have the known errors."], "members": [{"member": "bare Mo(110)", "note": "3d5/2 of surface Mo bonded to 10 Mo, and to F of the species; its sort is unchecked against measurements", "r²SCAN": -0.06, "RPBE": -0.1, "PBEsol": -0.08}, {"member": "bare Ru(0001)", "note": "3d5/2 of surface Ru bonded to 9 Ru, and to F of the species; its sort is unchecked against measurements", "r²SCAN": -0.26, "RPBE": -0.27, "PBEsol": -0.23}], "agreement": {"margin": 0.1, "all methods": {"on_each_member's_sign": {"agree": 1, "disagree": 0, "too_close_to_tell": 1}, "on_each_pair's_order": {"agree": 1, "disagree": 0}}, "RPBE against r²SCAN": {"on_each_member's_sign": {"agree": 1, "disagree": 0, "too_close_to_tell": 1}, "on_each_pair's_order": {"agree": 1, "disagree": 0}, "mean_difference": -0.025, "mean_absolute_difference_as_percent_of_the_mean_size": 15.6, "mean_absolute_difference_in_changes_between_members_as_percent_of_their_mean_size": 15.0}, "PBEsol against r²SCAN": {"on_each_member's_sign": {"agree": 1, "disagree": 0, "too_close_to_tell": 1}, "on_each_pair's_order": {"agree": 1, "disagree": 0}, "mean_difference": 0.005, "mean_absolute_difference_as_percent_of_the_mean_size": 15.6, "mean_absolute_difference_in_changes_between_members_as_percent_of_their_mean_size": 25.0}}}]}